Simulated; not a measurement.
{"formula": "GeS", "space_group": "Pnma", "property": "Bader charges", "method": {"name": "r²SCAN+rVV10, with Bader's analysis of the density", "program": "our DFT code", "known_error": "In our tests on over 100 crystals, our DFT code's and VASP's mean charges of an element differed by 0.01 e in the median, and by about 0.3 e at most, in perchlorates, where our DFT code's match a calculation with all the electrons."}, "notes": ["A Bader charge is not an oxidation state: in a salt it's usually smaller, and in an alloy it also counts how the atoms share the space.", "Our own script averages the atoms' charges, and gives any maximum of the density on a bond between two like atoms of a non-metal or metalloid to those atoms.", "The remaining notes are on the crystal's structure and ground state.", "The gap in r²SCAN+rVV10 is typically 20 to 30% too narrow, by our tests."], "structure": {"cell": {"a": 10.574, "b": 3.604, "c": 4.424}, "sites": [["Ge", "4c", 0.1244, 0.25, 0.1302], ["S", "4c", 0.3476, 0.25, 0.9902]], "relaxed_in": "r²SCAN+rVV10", "starting_structure": "a measured one from the Crystallography Open Database"}, "values": {"mean_charges_e": {"Ge": 0.86, "S": -0.86}, "mean_basin_volumes_Å3": {"Ge": 18.2, "S": 23.9}}, "ground_state": {"method": "r²SCAN+rVV10", "program": "our DFT code", "energy_above_hull_meV_per_atom": 20, "magnetic_order": "none"}, "run_times": {"this_property": ["Our DFT code, r²SCAN+rVV10 single point with Bader charges (8 atoms, 240 k-points): 11 s on 4 vCPUs (AMD EPYC)."]}}